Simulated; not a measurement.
{"series": "exchange with a surface group, as the face changes (reaction: SiCl₄(g) + H* → SiCl₃* + HCl(g); crystal: Si; cover of the other sites: H)", "what_changes": "the face", "about": "These values are gathered from the members' own records, and the series may have further members that aren't given here. A pair of members is compared in the methods that have both. The methods disagree on it if two put it in opposite orders, each by more than any stated margin, and it's otherwise too close to tell if one is within that margin. Signs are counted likewise. A percentage is null where the mean size is within the margin. Agreement between methods doesn't show that they're right.", "quantities": [{"quantity": "the barrier from the lowest earlier minimum on the surface to the saddle, in eV", "methods_and_checks": [{"for": ["(001)-2×1 with rebonded SB steps, at a surface Si atom that is rebonded to a step"], "about": "Plane-wave PAW DFT on slabs in the DFT code, with no zero-point terms. A learned potential proposed the structures, r²SCAN+rVV10 converged them, and any other method is a single point on those. This sort of step hasn't been checked against measurements. Where 17 of our saddles' energies from the gas were set against experiments, mostly for small molecules on silicon and metals, r²SCAN+rVV10 was off by 0.38 eV on average (70% of their mean size), and too low in 16. On the same structures the error was 0.30 eV (55%) in rev-vdW-DF2, 0.28 eV (51%) in RPBE. RPBE has no dispersion term, so can put a state that dispersion binds, as it does a large adsorbed molecule, far too high. The methods' agreement is therefore also counted without it."}, {"for": ["(001)-2×1 with unrebonded SB steps, at a surface Si atom at a step's edge", "(001)-2×1, at a surface Si atom", "(110), at a surface Si atom"], "about": "Plane-wave PAW DFT on slabs in the DFT code, with no zero-point terms. A learned potential proposed the structures, r²SCAN+rVV10 converged them, and any other method is a single point on those. This sort of step hasn't been checked against measurements. Where 17 of our saddles' energies from the gas were set against experiments, mostly for small molecules on silicon and metals, r²SCAN+rVV10 was off by 0.38 eV on average (70% of their mean size), and too low in 16. On the same structures the error was 0.30 eV (55%) in rev-vdW-DF2, 0.28 eV (51%) in RPBE. RPBE has no dispersion term, so can put a state that dispersion binds, as it does a large adsorbed molecule, far too high. The methods' agreement is therefore also counted without it. A value “on a cluster” is a hybrid's on the slab, corrected to the named method on a cluster that is cut from it, and so isn't independent of that hybrid's."}], "members": [{"member": "(001)-2×1 with rebonded SB steps, at a surface Si atom that is rebonded to a step", "note": "Its own record lists a doubt.", "r²SCAN+rVV10": 2.01, "HSE06-D3(BJ)": 1.95, "rev-vdW-DF2": 1.79, "RPBE": 2.28, "ωB97M-V": 2.22}, {"member": "(001)-2×1 with unrebonded SB steps, at a surface Si atom at a step's edge", "r²SCAN+rVV10": 2.59, "CCSD(T) on a cluster": 2.84, "HSE06-D3(BJ)": 2.49, "rev-vdW-DF2": 2.43, "RPBE": 3.23, "ωB97M-V": 2.81}, {"member": "(001)-2×1, at a surface Si atom", "note": "Its own record lists a doubt.", "r²SCAN+rVV10": 2.03, "CCSD(T) on a cluster": 2.24, "HSE06-D3(BJ)": 1.99, "rev-vdW-DF2": 1.85, "RPBE": 2.46, "ωB97M-V": 2.2}, {"member": "(110), at a surface Si atom", "note": "Its own record lists a doubt.", "r²SCAN+rVV10": 2.79, "CCSD(T) on a cluster": 3.08, "HSE06-D3(BJ)": 2.72, "rev-vdW-DF2": 2.59, "RPBE": 3.18, "ωB97M-V": 3.07}], "agreement": {"margin": 0.03, "all methods but RPBE and CCSD(T) on a cluster": {"on_each_member's_sign": {"agree": 4, "disagree": 0}, "on_each_pair's_order": {"agree": 5, "disagree": 0, "too_close_to_tell": 1}}, "all methods": {"on_each_member's_sign": {"agree": 4, "disagree": 0}, "on_each_pair's_order": {"agree": 4, "disagree": 1, "too_close_to_tell": 1}}, "HSE06-D3(BJ) against r²SCAN+rVV10": {"on_each_member's_sign": {"agree": 4, "disagree": 0}, "on_each_pair's_order": {"agree": 5, "disagree": 0, "too_close_to_tell": 1}, "mean_difference": -0.0675, "mean_absolute_difference_as_percent_of_the_mean_size": 2.9, "mean_absolute_difference_in_changes_between_members_as_percent_of_their_mean_size": 6.6}, "rev-vdW-DF2 against r²SCAN+rVV10": {"on_each_member's_sign": {"agree": 4, "disagree": 0}, "on_each_pair's_order": {"agree": 5, "disagree": 0, "too_close_to_tell": 1}, "mean_difference": -0.19, "mean_absolute_difference_as_percent_of_the_mean_size": 8.1, "mean_absolute_difference_in_changes_between_members_as_percent_of_their_mean_size": 6.9}, "ωB97M-V against r²SCAN+rVV10": {"on_each_member's_sign": {"agree": 4, "disagree": 0}, "on_each_pair's_order": {"agree": 5, "disagree": 0, "too_close_to_tell": 1}, "mean_difference": 0.22, "mean_absolute_difference_as_percent_of_the_mean_size": 9.3, "mean_absolute_difference_in_changes_between_members_as_percent_of_their_mean_size": 11.7}, "RPBE against r²SCAN+rVV10": {"on_each_member's_sign": {"agree": 4, "disagree": 0}, "on_each_pair's_order": {"agree": 4, "disagree": 1, "too_close_to_tell": 1}, "mean_difference": 0.433, "mean_absolute_difference_as_percent_of_the_mean_size": 18.4, "mean_absolute_difference_in_changes_between_members_as_percent_of_their_mean_size": 39.7}, "CCSD(T) on a cluster against r²SCAN+rVV10": {"on_each_member's_sign": {"agree": 3, "disagree": 0}, "on_each_pair's_order": {"agree": 3, "disagree": 0}, "mean_difference": 0.25, "mean_absolute_difference_as_percent_of_the_mean_size": 10.1, "mean_absolute_difference_in_changes_between_members_as_percent_of_their_mean_size": 10.5}}}, {"quantity": "the largest rise on the whole way from the reactants to the products, any desorption included, in eV", "methods_and_checks": [{"for": ["(001)-2×1 with rebonded SB steps, at a surface Si atom that is rebonded to a step"], "about": "Plane-wave PAW DFT on slabs in the DFT code, with no zero-point terms. A learned potential proposed the structures, r²SCAN+rVV10 converged them, and any other method is a single point on those. This sort of step hasn't been checked against measurements. Where 17 of our saddles' energies from the gas were set against experiments, mostly for small molecules on silicon and metals, r²SCAN+rVV10 was off by 0.38 eV on average (70% of their mean size), and too low in 16. On the same structures the error was 0.30 eV (55%) in rev-vdW-DF2, 0.28 eV (51%) in RPBE. RPBE has no dispersion term, so can put a state that dispersion binds, as it does a large adsorbed molecule, far too high. The methods' agreement is therefore also counted without it."}, {"for": ["(001)-2×1 with unrebonded SB steps, at a surface Si atom at a step's edge", "(001)-2×1, at a surface Si atom", "(110), at a surface Si atom"], "about": "Plane-wave PAW DFT on slabs in the DFT code, with no zero-point terms. A learned potential proposed the structures, r²SCAN+rVV10 converged them, and any other method is a single point on those. This sort of step hasn't been checked against measurements. Where 17 of our saddles' energies from the gas were set against experiments, mostly for small molecules on silicon and metals, r²SCAN+rVV10 was off by 0.38 eV on average (70% of their mean size), and too low in 16. On the same structures the error was 0.30 eV (55%) in rev-vdW-DF2, 0.28 eV (51%) in RPBE. RPBE has no dispersion term, so can put a state that dispersion binds, as it does a large adsorbed molecule, far too high. The methods' agreement is therefore also counted without it. A value “on a cluster” is a hybrid's on the slab, corrected to the named method on a cluster that is cut from it, and so isn't independent of that hybrid's."}], "members": [{"member": "(001)-2×1 with rebonded SB steps, at a surface Si atom that is rebonded to a step", "note": "Its own record lists a doubt.", "r²SCAN+rVV10": 2.01, "HSE06-D3(BJ)": 1.95, "rev-vdW-DF2": 1.79, "RPBE": 2.54, "ωB97M-V": 2.22}, {"member": "(001)-2×1 with unrebonded SB steps, at a surface Si atom at a step's edge", "r²SCAN+rVV10": 2.59, "CCSD(T) on a cluster": 2.84, "HSE06-D3(BJ)": 2.49, "rev-vdW-DF2": 2.43, "RPBE": 3.41, "ωB97M-V": 2.81}, {"member": "(001)-2×1, at a surface Si atom", "note": "Its own record lists a doubt.", "r²SCAN+rVV10": 2.03, "CCSD(T) on a cluster": 2.24, "HSE06-D3(BJ)": 1.99, "rev-vdW-DF2": 1.85, "RPBE": 2.72, "ωB97M-V": 2.2}, {"member": "(110), at a surface Si atom", "note": "Its own record lists a doubt.", "r²SCAN+rVV10": 2.79, "CCSD(T) on a cluster": 3.08, "HSE06-D3(BJ)": 2.72, "rev-vdW-DF2": 2.59, "RPBE": 3.34, "ωB97M-V": 3.07}], "agreement": {"margin": 0.03, "all methods but RPBE and CCSD(T) on a cluster": {"on_each_member's_sign": {"agree": 4, "disagree": 0}, "on_each_pair's_order": {"agree": 5, "disagree": 0, "too_close_to_tell": 1}}, "all methods": {"on_each_member's_sign": {"agree": 4, "disagree": 0}, "on_each_pair's_order": {"agree": 4, "disagree": 1, "too_close_to_tell": 1}}, "HSE06-D3(BJ) against r²SCAN+rVV10": {"on_each_member's_sign": {"agree": 4, "disagree": 0}, "on_each_pair's_order": {"agree": 5, "disagree": 0, "too_close_to_tell": 1}, "mean_difference": -0.0675, "mean_absolute_difference_as_percent_of_the_mean_size": 2.9, "mean_absolute_difference_in_changes_between_members_as_percent_of_their_mean_size": 6.6}, "rev-vdW-DF2 against r²SCAN+rVV10": {"on_each_member's_sign": {"agree": 4, "disagree": 0}, "on_each_pair's_order": {"agree": 5, "disagree": 0, "too_close_to_tell": 1}, "mean_difference": -0.19, "mean_absolute_difference_as_percent_of_the_mean_size": 8.1, "mean_absolute_difference_in_changes_between_members_as_percent_of_their_mean_size": 6.9}, "ωB97M-V against r²SCAN+rVV10": {"on_each_member's_sign": {"agree": 4, "disagree": 0}, "on_each_pair's_order": {"agree": 5, "disagree": 0, "too_close_to_tell": 1}, "mean_difference": 0.22, "mean_absolute_difference_as_percent_of_the_mean_size": 9.3, "mean_absolute_difference_in_changes_between_members_as_percent_of_their_mean_size": 11.7}, "RPBE against r²SCAN+rVV10": {"on_each_member's_sign": {"agree": 4, "disagree": 0}, "on_each_pair's_order": {"agree": 4, "disagree": 1, "too_close_to_tell": 1}, "mean_difference": 0.648, "mean_absolute_difference_as_percent_of_the_mean_size": 27.5, "mean_absolute_difference_in_changes_between_members_as_percent_of_their_mean_size": 34.8}, "CCSD(T) on a cluster against r²SCAN+rVV10": {"on_each_member's_sign": {"agree": 3, "disagree": 0}, "on_each_pair's_order": {"agree": 3, "disagree": 0}, "mean_difference": 0.25, "mean_absolute_difference_as_percent_of_the_mean_size": 10.1, "mean_absolute_difference_in_changes_between_members_as_percent_of_their_mean_size": 10.5}}}, {"quantity": "the saddle's energy from the gas, in eV", "methods_and_checks": [{"for": ["(001)-2×1 with rebonded SB steps, at a surface Si atom that is rebonded to a step"], "about": "Plane-wave PAW DFT on slabs in the DFT code, with no zero-point terms. A learned potential proposed the structures, r²SCAN+rVV10 converged them, and any other method is a single point on those. This sort of step hasn't been checked against measurements. Where 17 of our saddles' energies from the gas were set against experiments, mostly for small molecules on silicon and metals, r²SCAN+rVV10 was off by 0.38 eV on average (70% of their mean size), and too low in 16. On the same structures the error was 0.30 eV (55%) in rev-vdW-DF2, 0.28 eV (51%) in RPBE. RPBE has no dispersion term, so can put a state that dispersion binds, as it does a large adsorbed molecule, far too high. The methods' agreement is therefore also counted without it."}, {"for": ["(001)-2×1 with unrebonded SB steps, at a surface Si atom at a step's edge", "(001)-2×1, at a surface Si atom", "(110), at a surface Si atom"], "about": "Plane-wave PAW DFT on slabs in the DFT code, with no zero-point terms. A learned potential proposed the structures, r²SCAN+rVV10 converged them, and any other method is a single point on those. This sort of step hasn't been checked against measurements. Where 17 of our saddles' energies from the gas were set against experiments, mostly for small molecules on silicon and metals, r²SCAN+rVV10 was off by 0.38 eV on average (70% of their mean size), and too low in 16. On the same structures the error was 0.30 eV (55%) in rev-vdW-DF2, 0.28 eV (51%) in RPBE. RPBE has no dispersion term, so can put a state that dispersion binds, as it does a large adsorbed molecule, far too high. The methods' agreement is therefore also counted without it. A value “on a cluster” is a hybrid's on the slab, corrected to the named method on a cluster that is cut from it, and so isn't independent of that hybrid's."}], "members": [{"member": "(001)-2×1 with rebonded SB steps, at a surface Si atom that is rebonded to a step", "note": "Its own record lists a doubt.", "r²SCAN+rVV10": 1.64, "HSE06-D3(BJ)": 1.45, "rev-vdW-DF2": 1.43, "RPBE": 2.54, "ωB97M-V": 1.75}, {"member": "(001)-2×1 with unrebonded SB steps, at a surface Si atom at a step's edge", "r²SCAN+rVV10": 2.28, "CCSD(T) on a cluster": 2.47, "HSE06-D3(BJ)": 2.05, "rev-vdW-DF2": 2.11, "RPBE": 3.41, "ωB97M-V": 2.43}, {"member": "(001)-2×1, at a surface Si atom", "note": "Its own record lists a doubt.", "r²SCAN+rVV10": 1.73, "CCSD(T) on a cluster": 1.87, "HSE06-D3(BJ)": 1.54, "rev-vdW-DF2": 1.55, "RPBE": 2.72, "ωB97M-V": 1.81}, {"member": "(110), at a surface Si atom", "note": "Its own record lists a doubt.", "r²SCAN+rVV10": 2.5, "CCSD(T) on a cluster": 2.74, "HSE06-D3(BJ)": 2.31, "rev-vdW-DF2": 2.3, "RPBE": 3.34, "ωB97M-V": 2.71}], "agreement": {"margin": 0.03, "all methods but RPBE and CCSD(T) on a cluster": {"on_each_member's_sign": {"agree": 4, "disagree": 0}, "on_each_pair's_order": {"agree": 6, "disagree": 0}}, "all methods": {"on_each_member's_sign": {"agree": 4, "disagree": 0}, "on_each_pair's_order": {"agree": 5, "disagree": 1}}, "HSE06-D3(BJ) against r²SCAN+rVV10": {"on_each_member's_sign": {"agree": 4, "disagree": 0}, "on_each_pair's_order": {"agree": 6, "disagree": 0}, "mean_difference": -0.2, "mean_absolute_difference_as_percent_of_the_mean_size": 9.8, "mean_absolute_difference_in_changes_between_members_as_percent_of_their_mean_size": 3.8}, "rev-vdW-DF2 against r²SCAN+rVV10": {"on_each_member's_sign": {"agree": 4, "disagree": 0}, "on_each_pair's_order": {"agree": 6, "disagree": 0}, "mean_difference": -0.19, "mean_absolute_difference_as_percent_of_the_mean_size": 9.3, "mean_absolute_difference_in_changes_between_members_as_percent_of_their_mean_size": 4.5}, "ωB97M-V against r²SCAN+rVV10": {"on_each_member's_sign": {"agree": 4, "disagree": 0}, "on_each_pair's_order": {"agree": 6, "disagree": 0}, "mean_difference": 0.138, "mean_absolute_difference_as_percent_of_the_mean_size": 6.7, "mean_absolute_difference_in_changes_between_members_as_percent_of_their_mean_size": 13.7}, "RPBE against r²SCAN+rVV10": {"on_each_member's_sign": {"agree": 4, "disagree": 0}, "on_each_pair's_order": {"agree": 5, "disagree": 1}, "mean_difference": 0.965, "mean_absolute_difference_as_percent_of_the_mean_size": 47.4, "mean_absolute_difference_in_changes_between_members_as_percent_of_their_mean_size": 30.7}, "CCSD(T) on a cluster against r²SCAN+rVV10": {"on_each_member's_sign": {"agree": 3, "disagree": 0}, "on_each_pair's_order": {"agree": 3, "disagree": 0}, "mean_difference": 0.19, "mean_absolute_difference_as_percent_of_the_mean_size": 8.8, "mean_absolute_difference_in_changes_between_members_as_percent_of_their_mean_size": 13.0}}}, {"quantity": "the adsorption energy, in eV", "methods_and_checks": [{"for": ["(001)-2×1 with rebonded SB steps, at a surface Si atom that is rebonded to a step"], "about": "Plane-wave PAW DFT on slabs in the DFT code, with no zero-point terms. A learned potential proposed the structures, r²SCAN+rVV10 converged them, and any other method is a single point on those. This sort of step hasn't been checked against measurements. Where 17 of our saddles' energies from the gas were set against experiments, mostly for small molecules on silicon and metals, r²SCAN+rVV10 was off by 0.38 eV on average (70% of their mean size), and too low in 16. On the same structures the error was 0.30 eV (55%) in rev-vdW-DF2, 0.28 eV (51%) in RPBE. RPBE has no dispersion term, so can put a state that dispersion binds, as it does a large adsorbed molecule, far too high. The methods' agreement is therefore also counted without it."}, {"for": ["(001)-2×1 with unrebonded SB steps, at a surface Si atom at a step's edge", "(001)-2×1, at a surface Si atom", "(110), at a surface Si atom"], "about": "Plane-wave PAW DFT on slabs in the DFT code, with no zero-point terms. A learned potential proposed the structures, r²SCAN+rVV10 converged them, and any other method is a single point on those. This sort of step hasn't been checked against measurements. Where 17 of our saddles' energies from the gas were set against experiments, mostly for small molecules on silicon and metals, r²SCAN+rVV10 was off by 0.38 eV on average (70% of their mean size), and too low in 16. On the same structures the error was 0.30 eV (55%) in rev-vdW-DF2, 0.28 eV (51%) in RPBE. RPBE has no dispersion term, so can put a state that dispersion binds, as it does a large adsorbed molecule, far too high. The methods' agreement is therefore also counted without it. A value “on a cluster” is a hybrid's on the slab, corrected to the named method on a cluster that is cut from it, and so isn't independent of that hybrid's."}], "members": [{"member": "(001)-2×1 with rebonded SB steps, at a surface Si atom that is rebonded to a step", "note": "Its own record lists a doubt.", "r²SCAN+rVV10": -0.37, "HSE06-D3(BJ)": -0.5, "rev-vdW-DF2": -0.36, "RPBE": 0.26, "ωB97M-V": -0.48}, {"member": "(001)-2×1 with unrebonded SB steps, at a surface Si atom at a step's edge", "r²SCAN+rVV10": -0.31, "CCSD(T) on a cluster": -0.37, "HSE06-D3(BJ)": -0.44, "rev-vdW-DF2": -0.32, "RPBE": 0.18, "ωB97M-V": -0.38}, {"member": "(001)-2×1, at a surface Si atom", "note": "Its own record lists a doubt.", "r²SCAN+rVV10": -0.29, "CCSD(T) on a cluster": -0.37, "HSE06-D3(BJ)": -0.45, "rev-vdW-DF2": -0.3, "RPBE": 0.26, "ωB97M-V": -0.38}, {"member": "(110), at a surface Si atom", "note": "Its own record lists a doubt.", "r²SCAN+rVV10": -0.29, "CCSD(T) on a cluster": -0.34, "HSE06-D3(BJ)": -0.41, "rev-vdW-DF2": -0.3, "RPBE": 0.15, "ωB97M-V": -0.36}], "agreement": {"margin": 0.03, "all methods but RPBE and CCSD(T) on a cluster": {"on_each_member's_sign": {"agree": 4, "disagree": 0}, "on_each_pair's_order": {"agree": 3, "disagree": 0, "too_close_to_tell": 3}}, "all methods": {"on_each_member's_sign": {"agree": 0, "disagree": 4}, "on_each_pair's_order": {"agree": 0, "disagree": 3, "too_close_to_tell": 3}}, "HSE06-D3(BJ) against r²SCAN+rVV10": {"on_each_member's_sign": {"agree": 4, "disagree": 0}, "on_each_pair's_order": {"agree": 3, "disagree": 0, "too_close_to_tell": 3}, "mean_difference": -0.135, "mean_absolute_difference_as_percent_of_the_mean_size": 42.9, "mean_absolute_difference_in_changes_between_members_as_percent_of_their_mean_size": 46.2}, "rev-vdW-DF2 against r²SCAN+rVV10": {"on_each_member's_sign": {"agree": 4, "disagree": 0}, "on_each_pair's_order": {"agree": 3, "disagree": 0, "too_close_to_tell": 3}, "mean_difference": -0.005, "mean_absolute_difference_as_percent_of_the_mean_size": 3.2, "mean_absolute_difference_in_changes_between_members_as_percent_of_their_mean_size": 23.1}, "ωB97M-V against r²SCAN+rVV10": {"on_each_member's_sign": {"agree": 4, "disagree": 0}, "on_each_pair's_order": {"agree": 3, "disagree": 0, "too_close_to_tell": 3}, "mean_difference": -0.085, "mean_absolute_difference_as_percent_of_the_mean_size": 27.0, "mean_absolute_difference_in_changes_between_members_as_percent_of_their_mean_size": 53.8}, "RPBE against r²SCAN+rVV10": {"on_each_member's_sign": {"agree": 0, "disagree": 4}, "on_each_pair's_order": {"agree": 0, "disagree": 2, "too_close_to_tell": 4}, "mean_difference": 0.527, "mean_absolute_difference_as_percent_of_the_mean_size": 167.5, "mean_absolute_difference_in_changes_between_members_as_percent_of_their_mean_size": 242.3}, "CCSD(T) on a cluster against r²SCAN+rVV10": {"on_each_member's_sign": {"agree": 3, "disagree": 0}, "on_each_pair's_order": {"agree": 0, "disagree": 0, "too_close_to_tell": 3}, "mean_difference": -0.0633, "mean_absolute_difference_as_percent_of_the_mean_size": 21.3, "mean_absolute_difference_in_changes_between_members_as_percent_of_their_mean_size": null}}}, {"quantity": "the reaction energy, in eV", "methods_and_checks": [{"for": ["(001)-2×1 with rebonded SB steps, at a surface Si atom that is rebonded to a step"], "about": "Plane-wave PAW DFT on slabs in the DFT code, with no zero-point terms. A learned potential proposed the structures, r²SCAN+rVV10 converged them, and any other method is a single point on those. This sort of step hasn't been checked against measurements. Where 17 of our saddles' energies from the gas were set against experiments, mostly for small molecules on silicon and metals, r²SCAN+rVV10 was off by 0.38 eV on average (70% of their mean size), and too low in 16. On the same structures the error was 0.30 eV (55%) in rev-vdW-DF2, 0.28 eV (51%) in RPBE. RPBE has no dispersion term, so can put a state that dispersion binds, as it does a large adsorbed molecule, far too high. The methods' agreement is therefore also counted without it."}, {"for": ["(001)-2×1 with unrebonded SB steps, at a surface Si atom at a step's edge", "(001)-2×1, at a surface Si atom", "(110), at a surface Si atom"], "about": "Plane-wave PAW DFT on slabs in the DFT code, with no zero-point terms. A learned potential proposed the structures, r²SCAN+rVV10 converged them, and any other method is a single point on those. This sort of step hasn't been checked against measurements. Where 17 of our saddles' energies from the gas were set against experiments, mostly for small molecules on silicon and metals, r²SCAN+rVV10 was off by 0.38 eV on average (70% of their mean size), and too low in 16. On the same structures the error was 0.30 eV (55%) in rev-vdW-DF2, 0.28 eV (51%) in RPBE. RPBE has no dispersion term, so can put a state that dispersion binds, as it does a large adsorbed molecule, far too high. The methods' agreement is therefore also counted without it. A value “on a cluster” is a hybrid's on the slab, corrected to the named method on a cluster that is cut from it, and so isn't independent of that hybrid's."}], "members": [{"member": "(001)-2×1 with rebonded SB steps, at a surface Si atom that is rebonded to a step", "note": "Its own record lists a doubt.", "r²SCAN+rVV10": 0.4, "HSE06-D3(BJ)": 0.1, "rev-vdW-DF2": 0.27, "RPBE": 0.75, "ωB97M-V": 0.33}, {"member": "(001)-2×1 with unrebonded SB steps, at a surface Si atom at a step's edge", "r²SCAN+rVV10": 0.89, "CCSD(T) on a cluster": 0.74, "HSE06-D3(BJ)": 0.55, "rev-vdW-DF2": 0.77, "RPBE": 1.49, "ωB97M-V": 0.79}, {"member": "(001)-2×1, at a surface Si atom", "note": "Its own record lists a doubt.", "r²SCAN+rVV10": 0.47, "CCSD(T) on a cluster": 0.37, "HSE06-D3(BJ)": 0.18, "rev-vdW-DF2": 0.35, "RPBE": 0.82, "ωB97M-V": 0.41}, {"member": "(110), at a surface Si atom", "note": "Its own record lists a doubt.", "r²SCAN+rVV10": 0.77, "CCSD(T) on a cluster": 0.68, "HSE06-D3(BJ)": 0.47, "rev-vdW-DF2": 0.64, "RPBE": 1.14, "ωB97M-V": 0.73}], "agreement": {"margin": 0.03, "all methods but RPBE and CCSD(T) on a cluster": {"on_each_member's_sign": {"agree": 4, "disagree": 0}, "on_each_pair's_order": {"agree": 6, "disagree": 0}}, "all methods": {"on_each_member's_sign": {"agree": 4, "disagree": 0}, "on_each_pair's_order": {"agree": 6, "disagree": 0}}, "HSE06-D3(BJ) against r²SCAN+rVV10": {"on_each_member's_sign": {"agree": 4, "disagree": 0}, "on_each_pair's_order": {"agree": 6, "disagree": 0}, "mean_difference": -0.307, "mean_absolute_difference_as_percent_of_the_mean_size": 48.6, "mean_absolute_difference_in_changes_between_members_as_percent_of_their_mean_size": 8.5}, "rev-vdW-DF2 against r²SCAN+rVV10": {"on_each_member's_sign": {"agree": 4, "disagree": 0}, "on_each_pair's_order": {"agree": 6, "disagree": 0}, "mean_difference": -0.125, "mean_absolute_difference_as_percent_of_the_mean_size": 19.8, "mean_absolute_difference_in_changes_between_members_as_percent_of_their_mean_size": 2.3}, "ωB97M-V against r²SCAN+rVV10": {"on_each_member's_sign": {"agree": 4, "disagree": 0}, "on_each_pair's_order": {"agree": 6, "disagree": 0}, "mean_difference": -0.0675, "mean_absolute_difference_as_percent_of_the_mean_size": 10.7, "mean_absolute_difference_in_changes_between_members_as_percent_of_their_mean_size": 10.7}, "RPBE against r²SCAN+rVV10": {"on_each_member's_sign": {"agree": 4, "disagree": 0}, "on_each_pair's_order": {"agree": 6, "disagree": 0}, "mean_difference": 0.417, "mean_absolute_difference_as_percent_of_the_mean_size": 66.0, "mean_absolute_difference_in_changes_between_members_as_percent_of_their_mean_size": 43.5}, "CCSD(T) on a cluster against r²SCAN+rVV10": {"on_each_member's_sign": {"agree": 3, "disagree": 0}, "on_each_pair's_order": {"agree": 3, "disagree": 0}, "mean_difference": -0.113, "mean_absolute_difference_as_percent_of_the_mean_size": 16.0, "mean_absolute_difference_in_changes_between_members_as_percent_of_their_mean_size": 14.3}}}]}